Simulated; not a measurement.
{"formula": "Ba2ZrS4", "space_group": "I4/mmm", "property": "formation and cohesive energy", "units": {"formation energy": "eV per atom", "cohesive energy": "eV per atom"}, "notes": ["These energies are for 0 K, without zero-point motion, and without spin–orbit coupling unless their method names it.", "The starting structure is a calculated one from the Materials Project, with 7 atoms in the primitive cell.", "A method without structure_from relaxed the crystal itself. Its time sums all of its runs on this crystal, with any search of magnetic orders. A method with structure_from starts from that ground state, whose runs its time leaves out, and so does one with relaxed_again_from, which then relaxes the crystal by its own method. Runs on elements and free atoms, which many crystals share, are mostly left out too. Machines differ, so like runs' times can differ severalfold. K-points are counted before symmetry."], "calculated": {"the local density approximation": [{"method": "LDA", "program": "our DFT code", "notes": ["Its PAW files were made for PBE, and in tests two programs' LDA formation energies typically differed by 0.01 eV per atom, and by 0.02 in oxides."], "values": {"formation energy": -2.017}, "vCPU_hours": 0.048, "longest_run": "Our DFT code, LDA single point with band energies (7 atoms, 147 k-points, bands at 88 k-points): 12 s on 4 vCPUs (Intel Xeon)"}], "GGAs": [{"method": "BLYP", "program": "our DFT code", "values": {"formation energy": -2.024}, "vCPU_hours": 0.048, "longest_run": "Our DFT code, BLYP relaxation (7 atoms, 100 k-points, 6 steps): 12 s on 4 vCPUs (AMD EPYC)"}, {"method": "PBE", "program": "VASP 6.6.1", "values": {"formation energy": -1.937}}, {"method": "PBE", "program": "our DFT code", "values": {"formation energy": -1.943}, "vCPU_hours": 0.056, "longest_run": "Our DFT code, PBE relaxation (7 atoms, 100 k-points, 5 steps): 11 s on 4 vCPUs (AMD EPYC)"}, {"method": "PBEsol", "program": "our DFT code", "values": {"formation energy": -1.976}, "vCPU_hours": 0.046, "longest_run": "Our DFT code, PBEsol relaxation (7 atoms, 100 k-points, 5 steps): 10 s on 4 vCPUs (Intel Xeon)"}, {"method": "PBEsol", "program": "VASP 6.6.1", "values": {"formation energy": -1.971}}, {"method": "revPBE", "program": "our DFT code", "values": {"formation energy": -1.878}, "vCPU_hours": 0.047, "longest_run": "Our DFT code, revPBE relaxation (7 atoms, 100 k-points, 5 steps): 10 s on 4 vCPUs (Intel Xeon)"}, {"method": "RPBE", "program": "our DFT code", "values": {"formation energy": -1.869}, "vCPU_hours": 0.051, "longest_run": "Our DFT code, RPBE single point with band energies (7 atoms, 147 k-points, bands at 66 k-points): 11 s on 4 vCPUs (Intel Xeon)"}], "GGAs with dispersion forces": [{"method": "BEEF-vdW", "program": "VASP 6.6.1", "values": {"formation energy": -2.002}}, {"method": "optB86b-vdW", "program": "VASP 6.6.1", "values": {"formation energy": -2.057}}, {"method": "optB88-vdW", "program": "VASP 6.6.1", "values": {"formation energy": -2.11}}, {"method": "PBE+D3", "program": "our DFT code", "values": {"formation energy": -2.011}, "vCPU_hours": 0.052, "longest_run": "Our DFT code, PBE+D3 single point with band energies (7 atoms, 147 k-points, bands at 66 k-points): 12 s on 4 vCPUs (Intel Xeon)"}, {"method": "rev-vdW-DF2", "program": "VASP 6.6.1", "values": {"formation energy": -2.049}}, {"method": "revPBE+D3", "program": "our DFT code", "values": {"formation energy": -2.022}, "vCPU_hours": 0.051, "longest_run": "Our DFT code, revPBE+D3 relaxation (7 atoms, 100 k-points, 5 steps): 11 s on 4 vCPUs (Intel Xeon)"}, {"method": "rVV10", "program": "VASP 6.6.1", "values": {"formation energy": -2.03}}, {"method": "vdW-DF-cx", "program": "VASP 6.6.1", "values": {"formation energy": -2.042}}, {"method": "vdW-DF2", "program": "VASP 6.6.1", "values": {"formation energy": -2.139}}, {"method": "vdW-DF3-opt2", "program": "VASP 6.6.1", "values": {"formation energy": -2.053}}], "meta-GGAs": [{"method": "LAK", "program": "VASP 6.6.1", "values": {"formation energy": -2.217}}, {"method": "MS2", "program": "VASP 6.6.1", "values": {"formation energy": -2.109}}, {"method": "revTPSS", "program": "VASP 6.6.1", "notes": ["In our tests this functional took one or more elements, which it isn't run on, to energies that seem too low by over 0.1 eV per atom. A compound could do the same."], "values": {"formation energy": -2.035}}, {"method": "r²SCAN", "program": "our DFT code", "values": {"formation energy": -2.23, "cohesive energy": 5.31}, "vCPU_hours": 0.038, "longest_run": "Our DFT code, r²SCAN relaxation (7 atoms, 100 k-points, 5 steps): 7 s on 4 vCPUs (AMD EPYC)", "notes_on_the_results": {"notes": ["Its formation energy is from bcc Ba (space group Im-3m), ω-Zr (space group P6/mmm, lower in r²SCAN than its usual form) and orthorhombic S₈ (space group Fddd)."]}}, {"method": "r²SCAN", "program": "VASP 6.6.1", "values": {"formation energy": -2.233, "cohesive energy": 5.3}, "notes_on_the_results": {"notes": ["Its formation energy is from bcc Ba (space group Im-3m), ω-Zr (space group P6/mmm, lower in r²SCAN than its usual form) and orthorhombic S₈ (space group Fddd)."]}}, {"method": "r²SCAN", "program": "ABINIT 10.8.3", "values": {"formation energy": -2.223}, "notes_on_the_results": {"notes": ["Its formation energy is from bcc Ba (space group Im-3m), ω-Zr (space group P6/mmm, lower in r²SCAN than its usual form) and orthorhombic S₈ (space group Fddd)."]}}, {"method": "r²SCAN+D3", "program": "our DFT code", "values": {"formation energy": -2.252}, "vCPU_hours": 0.059, "longest_run": "Our DFT code, r²SCAN+D3 relaxation (7 atoms, 100 k-points, 5 steps): 11 s on 4 vCPUs (AMD EPYC)"}, {"method": "r²SCAN+D4", "program": "our DFT code", "values": {"formation energy": -2.243}, "vCPU_hours": 0.053, "longest_run": "Our DFT code, r²SCAN+D4 relaxation (7 atoms, 100 k-points, 5 steps): 12 s on 4 vCPUs (AMD EPYC)"}, {"method": "r²SCAN+rVV10", "program": "our DFT code", "values": {"formation energy": -2.249, "cohesive energy": 5.5}, "vCPU_hours": 0.079, "longest_run": "Our DFT code, r²SCAN+rVV10 relaxation (7 atoms, 100 k-points, 5 steps): 16 s on 4 vCPUs (AMD EPYC)", "notes_on_the_results": {"notes": ["Its formation energy is from bcc Ba (space group Im-3m), ω-Zr (space group P6/mmm, lower in r²SCAN+rVV10 than its usual form) and orthorhombic S₈ (space group Fddd)."]}}, {"method": "r²SCAN-L", "program": "VASP 6.6.1", "notes": ["In our tests this functional took one or more elements, which it isn't run on, to energies that seem too low by over 0.1 eV per atom. A compound could do the same."], "values": {"formation energy": -2.163}}, {"method": "SCAN", "program": "VASP 6.6.1", "values": {"formation energy": -2.238}}], "hybrid functionals": [{"method": "B3LYP", "program": "our DFT code", "values": {"formation energy": -2.21}, "vCPU_hours": 0.33, "longest_run": "Our DFT code, B3LYP relaxation (7 atoms, 75 k-points, 5 steps): 53 s on 16 vCPUs (AMD EPYC)"}, {"method": "HSE06", "program": "our DFT code", "values": {"formation energy": -2.131}, "vCPU_hours": 0.23, "longest_run": "Our DFT code, HSE06 relaxation (7 atoms, 75 k-points, 5 steps): 29 s on 16 vCPUs (Intel Xeon)"}, {"method": "HSE06", "program": "VASP 6.6.1", "values": {"formation energy": -2.121}}, {"method": "HSE06+D3", "program": "our DFT code", "values": {"formation energy": -2.221}, "vCPU_hours": 0.26, "longest_run": "Our DFT code, HSE06 single point with band energies (7 atoms, 147 k-points, bands at 5 k-points): 20 s on 16 vCPUs (AMD EPYC)"}, {"method": "HSEsol", "program": "our DFT code", "values": {"formation energy": -2.163}, "vCPU_hours": 0.56, "longest_run": "Our DFT code, HSEsol relaxation (7 atoms, 75 k-points, 5 steps): 76 s on 16 vCPUs (AMD EPYC)"}, {"method": "PBE0", "program": "our DFT code", "values": {"formation energy": -2.153}, "vCPU_hours": 0.27, "longest_run": "Our DFT code, PBE0 relaxation (7 atoms, 75 k-points, 5 steps): 21 s on 16 vCPUs (AMD EPYC)"}, {"method": "r²SCAN0", "program": "our DFT code", "values": {"formation energy": -2.331}, "vCPU_hours": 0.52, "longest_run": "Our DFT code, r²SCAN0 relaxation (7 atoms, 75 k-points, 5 steps): 70 s on 16 vCPUs (AMD EPYC)"}, {"method": "r²SCANh", "program": "our DFT code", "values": {"formation energy": -2.272}, "vCPU_hours": 0.29, "longest_run": "Our DFT code, r²SCANh relaxation (7 atoms, 75 k-points, 4 steps): 35 s on 16 vCPUs (AMD EPYC)"}]}, "without_a_value": [{"methods": ["AM05 in VASP"], "why": "It gave no result. The electrons did not reach self-consistency."}, {"methods": ["OFR2 in VASP"], "why": "Our set-up doesn't run it."}]}